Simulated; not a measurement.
{"formula": "Na2Al2Si3O10·2H2O", "space_group": "Fdd2", "property": "lattice thermal conductivity", "of": {"temperature_K": 300}, "method": {"name": "the phonons' Boltzmann equation with three-phonon, four-phonon and isotope scattering, and wave-like tunnelling between branches, on forces from r²SCAN", "program": "The DFT code, phono3py 4.13 and FourPhonon 1.3, with our own scripts for the force constants", "known_error": "In our tests near 300 K, some in PBEsol, crystals that were too anharmonic for this method or had imaginary modes came out at 0.3 to 4 times the measured value."}, "notes": ["An element's sites are numbered in the order in which the structure lists them.", "Wavevectors q are in the reciprocal axes of the conventional cell.", "The remaining notes are on the crystal's structure and ground state.", "The gap in r²SCAN is typically 20 to 30% too narrow, by our tests."], "caution": "Some of these results are doubtful; see the notes after them.", "values": {"conductivity_W_per_m_K": null}, "structure": {"cell": {"a": 18.266, "b": 18.591, "c": 6.585}, "sites": [["Na", "16b", 0.0297, 0.2193, 0], ["Al", "16b", 0.0366, 0.4054, 0.2523], ["H", "16b", 0.051, 0.3562, 0.8309], ["H", "16b", 0.1026, 0.3118, 0.6875], ["Si", "8a", 0, 0, 0.3672], ["Si", "16b", 0.0975, 0.0382, 0.9944], ["O", "16b", 0.0225, 0.4308, 0.0002], ["O", "16b", 0.0449, 0.0978, 0.8914], ["O", "16b", 0.0559, 0.3108, 0.7567], ["O", "16b", 0.0702, 0.0226, 0.2277], ["O", "16b", 0.0687, 0.3167, 0.2577], ["O", "16b", 0.0984, 0.4641, 0.3672]], "relaxed_in": "r²SCAN", "starting_structure": "a measured one from the Crystallography Open Database"}, "ground_state": {"method": "r²SCAN", "program": "dft", "energy_above_hull_meV_per_atom": 0, "magnetic_order": "none"}, "notes_on_the_results": {"notes": ["The conductivity isn't settled, since the calculation gives its phonons a mean width of 10.8% of their frequencies, which is too wide for the method, whose limit is 8%. That width may be the method's error, since the crystal has stiff bonds, with phonons up to 3703 cm⁻¹, and where such bonds swing, as in a molecular ion, this method can overstate four-phonon scattering. Without four-phonon scattering, whose calculated rates are unsure once they are so high, the mean width would be 2.5%. The fitted force constants give no imaginary phonon.", "The solution itself came to 1.96 W/(m K), as a mean over directions. That and the figures below may be far off, and count as no values. In our tests, crystals that were too anharmonic mostly came out at 0.4 to 0.9 times their measured conductivities, but CuI at 4 times. The force constants were fitted to the forces in 70 randomly displaced supercells, with Born charges found by perturbation theory with r²SCAN.", "By direction, the solution came to 2.00 W/(m K) along a, 1.73 along b and 2.14 along c.", "The heat capacity is 2.07 MJ/(m³ K). In displacements as large as classical thermal motion's, the cubic forces are 15% of the harmonic ones. The strongest bonds set that figure, which says little of a loosely held atom. Over all the modes, most of which carry little heat, the phonons' widths are on average 10.8% of their frequencies, and would be 2.5% without four-phonon scattering. Four-phonon collisions make 36% of the scattering of those that carry the heat.", "Half of the heat is carried by phonons below 54 cm⁻¹, and nine tenths below 248, in a spectrum that reaches 3703 and whose widest gap runs from 1622 to 3459. Half is carried by free paths of over 12 nm, in modes that hold 0.37% of the heat capacity. Half is carried by phonons that are faster than 3.3 km/s, and half by those that live longer than 3.7 ps. These medians follow whichever modes still carry the heat, so more scattering can raise them.", "By frequency, in steps of 50 cm⁻¹ from zero, the shares of the heat are 48, 27, 6, 6, 3, 4 and 3%, with 4% above 350. By branch, counted from the lowest at each wavevector, the first 6 carry 17, 40, 9, 4, 3 and 1%, and the other 132 together 26%.", "These are the 8 modes with the largest shares of the heat on this mesh of 180 wavevectors, each with its number of equivalent wavevectors, its frequency, speed and lifetime, and their joint share: branch 2 at q = (1/3, 0, 0), ×2, 29 cm⁻¹, 4.7 km/s, 43 ps, 11.6%; branch 2 at q = (0, 1/3, 0), ×2, 29 cm⁻¹, 4.7 km/s, 30 ps, 8.0%; branch 2 at q = (1/3, 1/3, 1/5), ×8, 54 cm⁻¹, 3.7 km/s, 6.5 ps, 5.0%; branch 3 at q = (0, 1/3, 0), ×2, 35 cm⁻¹, 5.8 km/s, 8.7 ps, 3.5%; branch 3 at q = (1/3, 0, 0), ×2, 35 cm⁻¹, 5.5 km/s, 7.8 ps, 3.0%; branch 1 at q = (1/3, 1/3, 0), ×4, 28 cm⁻¹, 3.1 km/s, 12 ps, 2.8%; branch 2 at q = (1/3, 0, 1/5), ×4, 45 cm⁻¹, 3.6 km/s, 5.8 ps, 2.6%; branch 1 at q = (0, 1/3, 1/5), ×4, 43 cm⁻¹, 3.3 km/s, 5.1 ps, 1.9%. The modes nearest Γ also stand for the longer waves that the mesh misses, so their shares, and those of the lowest frequencies, depend on the mesh. The four-phonon rates are sampled at random, so the lifetime and share of a mode that is scattered mostly that way can be far off.", "It would be 37% higher without four-phonon scattering, the same with one isotope of each element, and 1% higher by relaxation times. Tunnelling between modes gives 55% of it, or 1.1 W/(m K), which is left out of the shares of the heat above. Our own correction for the longest sound waves, which phono3py's mesh samples poorly, gives 7% of the conductivity. In grains of 100 nm, whose walls scatter every phonon, it is 1.75 W/(m K), or 89% as much. That includes 1.1 W/(m K) of tunnelling, which was calculated again with the walls' scattering added to the modes' widths. Of the heat in those grains, tunnelling aside, half is carried below 62 cm⁻¹ and nine tenths below 274, and the lowest three branches carry 56%. With tunnelling, the conductivity within such a grain is 1.68 W/(m K) along a, 1.50 along b and 2.07 along c. Tunnelling isn't calculated again for the mean values without four-phonon scattering and with one isotope of each element, but is held at 1.1 W/(m K).", "By the fitted force constants, the lowest optical mode at Γ is 54 cm⁻¹, with 90% of its kinetic energy on O (31% on O4 and 28% on O1); and the lowest mode of the waves that double the cell, at q = (1/2, 1/2, 1/2), is 56 cm⁻¹, with 69% of its kinetic energy on O (18% on O4 and 17% on O1) and 14% on Si. A mode can be low because its atoms are heavy, so these shares needn't show which atom is held most loosely.", "At 300 K its phonons are strongly damped. Heat then also shifts their frequencies, which is left out, and can change the value by a third or more. The widths and the four-phonon share may be too high, and the conductivity too low, since the crystal has stiff bonds, with phonons up to 3703 cm⁻¹, and where such bonds swing, as in a molecular ion, this method can overstate four-phonon scattering. Hydrogen's zero-point motion is large, and its effect on the force constants is left out. In our test, r²SCAN gave LiH 1.5 times its measured conductivity, and NaH 3 times a pressed pellet's.", "A separate calculation of its harmonic spectrum, by frozen waves, found no imaginary mode at its own wavevectors.", "The remaining notes are on the crystal's structure and ground state.", "Learned potentials relaxed some other structures of this formula and put them higher, and DFT didn't calculate them, so one may still be lower."]}, "run_times": {"this_property": ["Drawing of randomly displaced supercells: 9 s on 4 vCPUs (Intel Xeon).", "r²SCAN single point, 74 runs: from 6 s (138 atoms, 2 k-points) to 35 s (230 atoms, 4 k-points) on 16 vCPUs, summing to 20 min.", "r²SCAN DFPT permittivity and Born charges with their ground state (46 atoms, 24 k-points, further k-points of its own for the field's response): 32 s on 16 vCPUs (AMD EPYC).", "phono3py and FourPhonon, phonon Boltzmann transport with three-phonon scattering and randomly sampled four-phonon processes, after a fit of force constants to given forces (46 atoms, 180 three-phonon q-points): 30 min on 16 vCPUs (AMD EPYC).", "Together these used 14 vCPU-hours."]}}